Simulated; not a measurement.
{"formula": "Fe2Co2Pt3", "space_group": "Cmmm", "property": "magnetocrystalline anisotropy and orbital moments", "method": {"name": "r²SCAN with spin–orbit coupling, in the projected form, by second variation, summed by tetrahedra", "program": "dft", "known_error": "On 20 ferromagnetic metals in our tests, given their measured structures and orders, it had the measured easy direction for 16 and the anisotropy constant within a factor of two for 10, but another order can reverse its sign. r²SCAN has no unique form for spins that can tilt. On 60 random magnets with small cells, in the DFT code but with smearing, older PAW data and coarser k-meshes, the spin–orbit part in its multicollinear form, which we trust less, differed from the projected form's by a median of 21%, and had the other sign for 6. In the projected form, second variation came within 10% of self-consistent runs for 56 of the 58 of those that had both."}, "notes": ["The anisotropy field is 2K/M, the magnetic hardness is √(K/μ₀M²), and the bound on the energy product is for a coercivity as large as that field.", "With so heavy an element, second variation can be a third off a self-consistent result.", "The anisotropy is for 0 K, and includes the dipolar energy. We haven't tested the orbital moments against measurements.", "An element's sites are numbered as they come in the structure.", "The remaining notes are on the crystal's structure and ground state.", "r²SCAN puts the magnetic metals Cr, Fe and Co too low in energy beside many of their compounds, so one that has been made can seem unstable, most of all where that element is among its competing phases.", "r²SCAN can give a metal moments that are too large, or that the real one lacks, and can choose the wrong order."], "structure": {"cell": {"a": 3.941, "b": 17.749, "c": 2.671}, "sites": [["Fe", "4i", 0, 0.0755, 0], ["Co", "4i", 0, 0.2154, 0], ["Pt", "2c", 0.5, 0, 0.5], ["Pt", "4j", 0, 0.347, 0.5]], "relaxed_in": "r²SCAN", "starting_structure": "a calculated one from the Alexandria database"}, "values": {"anisotropy_constant_MJ_per_m3": 4.49, "anisotropy_energy_meV_per_magnetic_atom": 0.65, "easy_axis": "a", "hard_axis": "c", "direction_is_clear_of_the_k_point_error": true, "anisotropy_field_T": 7.9, "magnetic_hardness_parameter": 1.67, "bound_on_the_energy_product_kJ_per_m3": 405, "spin_magnetisation_T": 1.43, "orbital_moments_μB": {"spins along a": {"Fe": 0.071, "Co": 0.066, "Pt1": 0.076, "Pt2": 0.078}, "spins along b": {"Fe": 0.078, "Co": 0.066, "Pt1": 0.079, "Pt2": 0.085}}}, "ground_state": {"method": "r²SCAN", "program": "dft", "energy_above_hull_meV_per_atom": 64, "magnetic_order": "ferromagnetic"}, "notes_on_the_results": {"notes": ["Spin–orbit coupling is added to the collinear state by second variation. In r²SCAN the spin moments within atomic spheres are Fe 3.24, Co 2.12, Pt1 0.39, Pt2 0.41 μB. The magnetic atoms are taken to be those of Fe and Co.", "The easiest direction is a. Spins along b cost 0.65 meV per magnetic atom more, and along c, the hardest, 1.62. The barrier between the first two is K = 4.49 MJ/m³, to within about 0.30 from the k-points and how they are summed.", "In meV per magnetic atom, the energy along b less that along a is made of +0.72 from spin–orbit coupling in second variation with smearing, −0.04 from removing the smearing and −0.03 from the dipolar fields between the atoms (without a sample's shape). Half the change in each element's spin–orbit energy is Fe −0.11, Co −0.01, Pt +0.80. That splits what two elements cause together equally between them, and would add up to the first part if second order were exact.", "Orbital moments are means over a site's atoms, projected on orthogonalised (Löwdin) atomic orbitals, in second variation, and positive where parallel to the atom's spin.", "The dipolar part is summed over the spin density of the run without spin–orbit coupling. It leaves out each atom's field on itself, taking an atom to be all the points that lie nearest to it.", "In its projected form, r²SCAN sees the spin density only along the direction that is being tested, so a tilt of the spins away from that direction has no exchange field.", "The finest k-mesh has 4,608 points. The directions' energies are summed on it by tetrahedra, which have no smearing but converge more slowly with the k-mesh. The density, the spin and orbital moments and the elements' shares have a Gaussian smearing of 0.1 eV. The PAW data and the cutoff, of 627 eV, are the defaults of the DFT code."]}, "run_times": {"this_property": ["r²SCAN single point (7 atoms, 576 k-points, spin-polarised): 27 s on 4 vCPUs (Intel Xeon).", "NumPy and SciPy, dipolar sum over the spin density: 2 s on 4 vCPUs (Intel Xeon).", "r²SCAN single point with force-theorem magnetic anisotropy, continued from the converged state (7 atoms, 576 k-points, 4,608-point k-mesh for the non-self-consistent bands, spin-polarised): 4.3 min on 4 vCPUs (Intel Xeon).", "Together these used 19 vCPU-minutes."]}}